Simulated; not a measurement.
{"formula": "BaIr2Si2", "space_group": "P2_1/c", "property": "band gap", "method": {"name": "HSE06, without phonons or spin–orbit coupling", "program": "dft", "known_error": "In our tests HSE06 closed several narrow gaps, of up to 0.3 eV, and an optical one of 0.75 eV. A zero can also be false where the real crystal has a lower symmetry."}, "structure": {"cell": {"a": 7.922, "b": 6.726, "c": 7.725, "beta": 91.83}, "sites": [["Ba", "4e", 0.2345, 0.1175, 0.497], ["Ir", "4e", 0.1377, 0.6671, 0.6705], ["Ir", "4e", 0.3788, 0.6046, 0.3858], ["Si", "4e", 0.0736, 0.5801, 0.3718], ["Si", "4e", 0.4366, 0.6489, 0.6864]], "relaxed_in": "r²SCAN", "starting_structure": "a calculated one from the Materials Project"}, "values": {"band_gap_eV": 0.0, "band_gap_with_spin_orbit_eV": null}, "ground_state": {"method": "r²SCAN", "program": "dft", "energy_above_hull_meV_per_atom": 0, "band_gap_eV": 0.0, "band_gap_with_spin_orbit_eV": 0.0, "magnetic_order": "none"}, "notes_on_the_results": {"notes": ["HSE06 with spin–orbit coupling wasn't run, since so plain a metal would have no gap with it either."]}, "run_times": {"this_property": ["HSE06 single point with band energies (20 atoms, 36 k-points, bands at 6 k-points): 3.1 min on 32 vCPUs (AMD EPYC)."]}}